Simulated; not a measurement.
{"property": "capture of carriers at a defect's level", "host": "silicon", "formula": "Si", "space_group": "Fd-3m", "defect": "Al on a site of Si next to a vacancy of Si", "symbol": "Al_Si–v_Si", "level": "(0/-1)", "series": ["Capture at the levels of Al_Si–v_Si in silicon", "Capture at the (0/-1) level of Al_Si in silicon, alone and with a neighbouring defect", "Capture at the (0/-1) level of v_Si in silicon, alone and with a neighbouring defect"], "method": "Every value is calculated by DFT, and not measured, in our plane-wave PAW DFT code. Each is under its method's name: the screened hybrid HSE06; DD-r²SCAN, which is r²SCAN with a share of 1/ε∞ = 0.089 of unscreened exact exchange; the middle-range hybrid HISS; or plain r²SCAN, whose gap is too narrow. The cell has 216 sites, on r²SCAN's lattice, with a shifted 2×2×2 k-mesh and smooth cutoffs centred on 300 eV (HSE06, DD-r²SCAN, HISS and r²SCAN). Each charge's start came from a search of many sites, shapes and spins in r²SCAN and HSE06, on an earlier build. HSE06 relaxed those starts. To find two states that a downhill path joins, one charge's structure is then given the other charge and relaxed. Each method relaxed both states at those spins, and followed each along the line through the minima, with closed shells kept unpolarised. Lower electronic states were searched for at both minima's structures, and not at the other points. The points take a looser SCF tolerance than the default, which moved a test's energy by under 0.2 meV. Where the carrier leaves its orbital on the defect, the difference of the two curves is extended as a straight line. Levels have Kumagai and Oba's correction (Phys. Rev. B 89, 195205), and count from that method's own band edges. Cross-sections follow Alkauskas, Yan and Van de Walle (Phys. Rev. B 90, 075202), on each method's anharmonic curves. All take HSE06's electron–phonon coupling with the bands within 26 meV of the edge, uncorrected for the cell's charge, and a point charge's Sommerfeld factor at HSE06's harmonic mean mass. That analysis is by our own code. There is no spin–orbit coupling, dispersion term, vibrational entropy or narrowing of the gap by vibrations.", "lab_check": {"result": "This kind missed most of the marks that were set before it was compared with measurements. Only its levels passed. The figures are HSE06's, mostly for Si, Ge and GaN, and no gate oxide or silicon nitride was checked.", "levels": "Passed in HSE06 and DD-r²SCAN, and missed in the other two. 55 of 57 were found, and missed by 0.13 eV on average (10% of the gap), and by up to 0.67. DD-r²SCAN's missed by 0.13, HISS's by 0.18 and r²SCAN's by 0.28. Differences within a host missed by 0.14 eV, which is 90% of their mean size, though those over 0.2 eV had the right sign in 93% of pairs. The only three in oxides (Ga₂O₃ and ZnO) were all about 0.4 eV too shallow (34 to 71% of their depth). HSE06's gaps of GaN and AlN are 8% too narrow, and the other hybrids' 5 to 16% too wide. Oxides' gaps may be further off.", "relaxation_energies": "Missed. 20 were too large by 0.17 eV on average (53% of the measured mean), as an offset and not a factor, and the other hybrids' were larger still. In GaN about 0.07 eV of that comes from how the measured ones are defined. Changes within a host were good to 28%, and those over 0.1 eV had the right sign in 96% of pairs. Ten phonon energies were 37% too low, largely as they leave out the ions beyond the cell.", "light": "Missed. All 16 energies were too low, by 0.45 eV on average (17%; DD-r²SCAN's missed by 12% and HISS's by 11%) and by up to 1.3 in ZnO, though changes over 0.2 eV within a host all had the right sign. Ten widths in GaN were within 11% on average, but their order was unreliable.", "cross_sections": "Missed badly. 30 of 44 got a value. The 16 that release under three times their relaxation energy were off by a median factor of 10, and by up to 10⁵. The other 14 were off by a median factor of about 6,000, and by up to 10¹⁰ or more, nearly all too low, as were all 7 at attractive centres.", "barriers": "Missed. The cross-sections' own had a value for only 11, which missed by 0.02 eV on average, or as much as their size. Of the 16 classical barriers on the curves, 8 were under 0.1 eV, and the rest were 0.12 to 2.3 eV. So a high barrier or a small cross-section here doesn't show that the real capture is slow."}, "known_error": "A random sample, of 69 levels of 25 defects, was repeated in HSE06 in a cell about twice as large, at one k-point. In gaps over 2 eV the levels moved by 0.3% of the gap on average, the relaxation energies by 1.5% of their mean and the barriers by 5% of theirs. In narrower gaps those were 1.3%, 7% and 27%, the last mostly in a few cases. Cross-sections typically moved under twofold, but at worst by over 10⁵ (in Ge). By the later, fuller set of those repeats, about one in nine distances between the minima, and one in seven Huang–Rhys factors, moved by 10% or more. Searching 26 crossings in all coordinates changed their barriers by about 20% of their mean, and lowered 5 by over 0.1 eV. In a small cell, VASP's HSE06 repeated 172 sums of the two relaxation energies to 0.3% of their mean in the wider gaps, and to 0.5% in the narrower. In one more it ended in another electronic state, and was 55% higher. A barrier that rests on an extended curve is rough. Searching 61 defects again, with three times the random moves, found a lower state at 7 of their 183 stable charges (4%).", "definitions": "Q is the mass-weighted distance along the straight line from the higher charge's minimum (x = 0) to the lower's (x = 1). A charge's relaxation energy is its energy at the other's structure above its own minimum. Its phonon energy is from the cell's curvature along Q about that minimum, and its Huang–Rhys factor counts the phonons in its relaxation. A barrier on the curves is the least classical energy at which the two states meet, with the carrier at its band's edge. Tunnelling or a crossing off the line can make a real activation energy far lower, and a repulsive centre's field adds to it. Marcus's is (released − λ)²/4λ, for the mean relaxation energy λ, where the two are within twofold. A capture is inverted if it releases more than the final charge's relaxation energy. Light's energies are vertical ones, between the level and that band's edge. They're given where they lie in the gap and both charges keep the carrier on the defect, and don't show that it glows. A width is at half height, for a Gaussian. It takes one vibration along the line for all those in the cell, and so is narrower than they would give wherever soft and stiff ones both take part. A cross-section is for direct capture by many phonons alone, into one final structure, and is the coefficient over √(3kT/m), with the density-of-states mass. It leaves out capture through excited or hydrogen-like states, other vibrations, Auger capture and light, so a real one can be far larger. The carrier is taken to be in its band, though many oxides trap holes by themselves. A host's atom between the sites, with an empty site beside it, has sometimes just swung aside by about 1 Å, with its bonds whole. A small v is a vacancy.", "notes_with_values_in_HSE06_unless_they_name_another_method": ["Some of these results are doubtful; see the notes after them."], "band_gap_eV": {"HSE06": 1.14, "DD-r²SCAN": 1.15, "HISS": 1.42, "r²SCAN": 0.77}, "level_above_valence_band_eV": {"HSE06": 0.4, "DD-r²SCAN": 0.38, "HISS": 0.65, "r²SCAN": 0.3}, "distance_between_the_minima_u½Å": {"HSE06": 2.14, "DD-r²SCAN": 1.18, "HISS": 3.63, "r²SCAN": 0.46}, "longest_move_of_an_atom_Å": {"HSE06": 0.28, "DD-r²SCAN": 0.12, "HISS": 0.54, "r²SCAN": 0.03}, "states": [{"charge": 0, "net_spin_μB": 1, "structure_in_HSE06": "One Al lies 0.64 Å from a 4-fold site of Si, with 5 Si at 2.51 to 3.18 Å. A 4-fold site of Si is empty, 1.72 Å from the Al.", "relaxation_energy_eV": {"HSE06": 0.04, "DD-r²SCAN": 0.03, "HISS": 0.18, "r²SCAN": 0.02}, "phonon_energy_meV": {"HSE06": 9, "DD-r²SCAN": 14, "HISS": 13, "r²SCAN": 27}, "Huang_Rhys_factor": {"HSE06": 4.5, "DD-r²SCAN": 2.2, "HISS": 14.0, "r²SCAN": 0.67}}, {"charge": -1, "net_spin_μB": 2, "structure_in_HSE06": "One Al lies 0.91 Å from a 4-fold site of Si, with 6 Si at 2.61 to 2.94 Å. A 4-fold site of Si is empty, 1.44 Å from the Al.", "relaxation_energy_eV": {"HSE06": 0.09, "DD-r²SCAN": 0.05, "HISS": 0.21, "r²SCAN": 0.02}, "phonon_energy_meV": {"HSE06": 12, "DD-r²SCAN": 17, "HISS": 12, "r²SCAN": 28}, "Huang_Rhys_factor": {"HSE06": 7.2, "DD-r²SCAN": 2.8, "HISS": 17.0, "r²SCAN": 0.71}}], "electron_capture": {"reaction": "Al_Si–v_Si(0) + e⁻ → Al_Si–v_Si(-1)", "centre": "neutral", "energy_released_eV": {"HSE06": 0.74, "DD-r²SCAN": 0.76, "HISS": 0.77, "r²SCAN": 0.47}, "barrier_rests_on_an_extended_curve_in": "DD-r²SCAN", "barrier_on_the_curves_eV": {"HSE06": 0.59, "DD-r²SCAN": 1.45, "HISS": 1.48, "r²SCAN": 1.79}, "Marcus's_barrier_eV": {"DD-r²SCAN": "over 2.5", "HISS": 0.43, "r²SCAN": "over 2.5"}, "emitted_light_eV": {"HSE06": 0.65, "DD-r²SCAN": 0.72, "HISS": 0.56, "r²SCAN": 0.45}, "its_width_at_0_K_eV": {"HSE06": 0.09, "DD-r²SCAN": 0.07, "HISS": 0.11, "r²SCAN": 0.06}, "absorbed_light_that_frees_the_carrier_eV": {"HSE06": 0.78, "DD-r²SCAN": 0.8, "HISS": 0.95, "r²SCAN": 0.49}, "doubts_on_the_cross_section": "In HSE06 the capture releases over three times its relaxation energy, where one vibration gives far too little, and other routes usually take over.", "direct_multiphonon_cross_section_at_300_K_cm²": {"HSE06": 2.1e-23, "DD-r²SCAN": "under 1e-24"}, "in_HSE06": {"coupling_eV_per_u½Å": 0.0044, "coupling_taken_at": "Al_Si–v_Si(-1)", "Sommerfeld_factor_at_300_K": 1.0, "coefficient_at_300_K_cm³_per_s": 4.4e-16, "cross_section_cm²": {"150 K": "under 1e-24", "450 K": 4.1e-21}, "its_activation_energy_near_300_K_eV": 0.37}}, "hole_capture": {"reaction": "Al_Si–v_Si(-1) + h⁺ → Al_Si–v_Si(0)", "centre": "attractive", "energy_released_eV": {"HSE06": 0.4, "DD-r²SCAN": 0.38, "HISS": 0.65, "r²SCAN": 0.3}, "barrier_rests_on_an_extended_curve_in": "HISS", "barrier_on_the_curves_eV": {"HSE06": "not found, as too few points count", "DD-r²SCAN": "not found, as too few points count", "HISS": 0.55, "r²SCAN": "over 2.5"}, "Marcus's_barrier_eV": {"DD-r²SCAN": 0.76, "HISS": 0.27, "r²SCAN": 1.04}, "emitted_light_eV": {"HSE06": 0.36, "DD-r²SCAN": 0.35, "HISS": 0.47, "r²SCAN": 0.28}, "its_width_at_0_K_eV": {"HSE06": 0.04, "DD-r²SCAN": 0.04, "HISS": 0.08, "r²SCAN": 0.05}, "absorbed_light_that_frees_the_carrier_eV": {"HSE06": 0.49, "DD-r²SCAN": 0.43, "HISS": 0.86, "r²SCAN": 0.32}, "no_cross_section": "The curves give none."}, "agreement_between_methods": {"the_level_lies": {"in the gap's lower half": "HSE06, DD-r²SCAN, HISS and r²SCAN"}, "the_lower_barrier_on_the_curves_is": {"the hole's": "HISS", "the electron's": "r²SCAN"}, "the_electron's_capture_is": {"inverted": "HSE06, DD-r²SCAN, HISS and r²SCAN"}, "the_hole's_capture_is": {"inverted": "HSE06, DD-r²SCAN, HISS and r²SCAN"}, "range_of_λ_among_the_hybrids_as_percent_of_its_mean": 155}, "atoms_in_HSE06": {"orbital_that_takes_the_carrier": "By Löwdin's projections at x = 0.5 and one k-point, which can make like atoms differ, it has 23% on Si1 (mostly p), 11% on Si2 (mostly p) and 9% on Si6 (mostly p), and 15% on the half of the atoms that is furthest from the defect.", "bonds_and_near_distances_that_change_most_Å_from_0_to_-1": ["Si3–Al1 3.273 → 2.940", "Si2–Al1 3.178 → 2.943", "Si1–Al1 3.163 → 2.941", "Si4–Al1 2.515 → 2.614", "Si6–Al1 2.548 → 2.613", "Si5–Al1 2.547 → 2.613", "Si8–Si10 2.386 → 2.360", "Si9–Si7 2.385 → 2.360", "Si7–Si1 2.385 → 2.360"], "shortest_distances_between_a_vacancy's_neighbours_Å": ["Si–Al 3.16 → 2.94 (3.85 in the perfect crystal)", "Si–Al 3.18 → 2.94 (3.85 in the perfect crystal)", "Si–Al 3.27 → 2.94 (3.85 in the perfect crystal)", "Si–Si 3.60 → 3.66 (3.85 in the perfect crystal)", "Si–Si 3.75 → 3.65 (3.85 in the perfect crystal)", "Si–Si 3.75 → 3.65 (3.85 in the perfect crystal)"], "columns": "atom | place at x = 0, in Å from the defect's middle | move to x = 1, in Å | moments at x = 0 and 1, in μB", "nearest_atoms": ["Al1 | 0.51 0.51 0.48 | -0.18 -0.17 -0.13 | 0.02 0.07", "Si1 | 0.83 -1.70 -1.76 | 0.04 -0.01 0.07 | 0.10 0.26", "Si2 | -1.72 0.84 -1.76 | 0.00 0.03 0.07 | 0.08 0.26", "Si3 | -1.79 -1.78 0.91 | 0.08 0.07 -0.02 | 0.34 0.26", "Si4 | 2.13 2.13 -0.54 | -0.06 -0.06 0.02 | 0.03 0.08", "Si5 | 2.11 -0.56 2.15 | -0.04 0.01 -0.05 | 0.01 0.08", "Si6 | -0.56 2.11 2.15 | 0.01 -0.04 -0.05 | 0.01 0.08", "Si7 | 2.19 -3.18 -0.46 | 0.04 -0.04 -0.02 | 0.01 0.04", "Si8 | -3.18 2.19 -0.46 | -0.04 0.04 -0.02 | 0.00 0.04", "Si9 | 3.55 -4.56 -1.84 | 0.03 -0.03 0.00 | 0.00 0.03", "Si10 | -4.56 3.55 -1.84 | -0.03 0.03 0.00 | 0.00 0.03"]}, "curves_in_HSE06": {"columns": "x | Q in u½Å | the cell's energy in eV above its own minimum, of Al_Si–v_Si(0) | of Al_Si–v_Si(-1). Brackets mark a point that the curve leaves out, as one charge's electrons are changing their state there or before it, and a dash one that wasn't obtained.", "points": ["-4.27 | -9.16 | 1.564 | (2.566)", "-3.21 | -6.87 | 0.788 | 1.607", "-2.14 | -4.58 | 0.311 | 0.887", "-1.07 | -2.29 | 0.067 | 0.383", "0.00 | 0.00 | 0.000 | 0.089", "0.25 | 0.54 | 0.003 | 0.050", "0.50 | 1.07 | 0.011 | 0.022", "0.75 | 1.61 | 0.024 | 0.006", "1.00 | 2.14 | 0.043 | 0.000", "2.07 | 4.43 | 0.240 | 0.133", "3.11 | 6.65 | 1.051 | 0.860", "3.48 | 7.46 | (1.659) | 1.445", "3.99 | 8.54 | (2.881) | 2.650"]}, "host_crystal": {"primitive_cell_Å": ["0.0000 2.7221 -2.7221", "-2.7221 -2.7221 0.0000", "0.0000 2.7221 2.7221"], "supercell_matrix": [[-3, -6, -3], [-3, 0, 3], [-3, 0, -3]], "nearest_image_Å": 16.3, "means_over_directions_in_HSE06": {"optical_permittivity": 11.22, "static_permittivity": 11.2}, "masses_of_one_band_and_valley_in_HSE06": {"electron": {"density_of_states": 0.32, "harmonic_mean": 0.26}, "hole": {"density_of_states": 0.57, "harmonic_mean": 0.22}}}, "notes_on_the_results": {"notes_with_values_in_HSE06_unless_they_name_another_method": ["Al_Si–v_Si(-1) has parallel spins that are shared among several atoms, which a hybrid's single determinant may favour too much.", "In HSE06 the carrier moves to other atoms on the way to the valence band, and the curves follow it. Its first orbital might give a lower barrier.", "In HISS and r²SCAN an atom ended over 0.25 Å from its start, so the values are for another structure than HSE06's.", "In r²SCAN the bound on the hole's barrier holds only on this straight line. Two parabolas with the mean relaxation energy would cross at under half that height, so a bent path may be far lower."]}, "run_times": ["HSE06 relaxation and search for lower electronic states in our DFT code, 3 runs (215 atoms): 41 to 66 s each on one H200.", "HSE06 in our DFT code: both charges' relaxations, the points of both curves, and the searches for lower electronic states (215 atoms): 369 s on one H200.", "HSE06 relaxation of the perfect supercell, and band edges in the primitive cell, in our DFT code (216 atoms): 23 s on one H200.", "HSE06 electron–phonon couplings with the band edges in our DFT code (215 atoms): 261 s on one H200.", "DD-r²SCAN in our DFT code: both charges' relaxations, the points of both curves, and the searches for lower electronic states (215 atoms): 390 s on one H200.", "DD-r²SCAN relaxation of the perfect supercell, and band edges in the primitive cell, in our DFT code (216 atoms): 19 s on one H200.", "HISS in our DFT code: both charges' relaxations, the points of both curves, and the searches for lower electronic states (215 atoms): 420 s on one H200.", "HISS relaxation of the perfect supercell, and band edges in the primitive cell, in our DFT code (216 atoms): 29 s on one H100.", "r²SCAN in our DFT code: both charges' relaxations, the points of both curves, and the searches for lower electronic states (215 atoms): 1,550 s on 32 vCPUs (AMD EPYC).", "r²SCAN relaxation of the perfect supercell, and band edges in the primitive cell, in our DFT code (216 atoms): 36 s on 32 vCPUs (AMD EPYC)."]}